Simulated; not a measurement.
{"formula": "MgCdTe2", "space_group": "Cm", "property": "point defect", "of": {"defect": "interstitial H"}, "method": {"name": "HSE06 supercell at one k-point, with the atoms held where r²SCAN+rVV10 left them after a search in PBEsol, and corrected for its size", "program": "VASP 6.6.1, with our DFT code for the band gap and the permittivities, and pydefect 0.10.1 for the correction", "known_error": "Hydrogen's levels were 0.09 eV from measured ones on average in eight semiconductors."}, "notes": ["Charges from +1 to −1 were calculated, in a supercell of 48 atoms whose images lie 12.1 Å apart. There, at one mean-value k-point, away from Γ, VASP relaxed eleven defect structures with PBEsol, and then, with r²SCAN+rVV10, the best at each charge that the defect held. A relaxation stops, often at its first step in the second functional, once it is predicted to gain under 4 meV more in the first or 8 meV in the second, and that gain is counted. One that runs out of steps may have up to 50 meV left. The size correction (after Kumagai and Oba) uses a static permittivity of 8.6 to 8.7 by axis.", "Only its likeliest places were calculated, so a lower one may have been missed. Only the nearest neighbours are listed, so longer bonds may be left out.", "The remaining notes are on the crystal's structure and ground state.", "The gap in r²SCAN+rVV10 is typically 20 to 30% too narrow, by our tests.", "With spin–orbit coupling a gap in r²SCAN+rVV10 is usually too narrow, so it needn't be nearer the real one than the gap without."], "values": {"host_band_gap_eV": 2.39, "stable_charges": [1, -1], "transition_levels": [{"charges": "+1/-1", "above_valence_band_eV": 1.3, "below_conduction_band_eV": 1.09}]}, "structure": {"cell": {"a": 15.197, "b": 4.586, "c": 7.92, "beta": 100.07}, "sites": [["Mg", "2a", 0, 0, 0], ["Mg", "2a", 0.2507, 0, 0.7508], ["Cd", "2a", 0.5011, 0, 0.5003], ["Cd", "2a", 0.7504, 0, 0.2471], ["Te", "2a", 0.065, 0, 0.6922], ["Te", "2a", 0.3123, 0, 0.4398], ["Te", "2a", 0.5613, 0, 0.1826], ["Te", "2a", 0.814, 0, 0.9322]], "relaxed_in": "r²SCAN+rVV10", "starting_structure": "a calculated one from the Alexandria database"}, "ground_state": {"method": "r²SCAN+rVV10", "program": "our DFT code", "energy_above_hull_meV_per_atom": 2, "magnetic_order": "none"}, "notes_on_the_results": {"notes": ["VASP then ran HSE06 on four of the defect's structures and on the perfect cell, with the atoms held. Those are the states that were stable in r²SCAN or might become so, and the hybrid hasn't tested any other charge. The valence-band top is the perfect cell's highest level, moved by r²SCAN's step from its k-point to the true top, and the gap of 2.4 eV is HSE06's by our DFT code. These values leave out spin–orbit coupling, which narrows the ground state's gap by 0.25 eV.", "As the Fermi level rises through the gap, the defect's charge goes from +1 to −1. (+1/−1) lies 1.30 eV above the valence-band top and 1.09 eV below the conduction-band bottom. It takes more than one electron at once (negative U), and there the charge 0 lies 0.58 eV higher.", "Counting from the valence-band top, the study from r²SCAN+rVV10's energies, in the same gap, has (+1/−1) at 1.17 eV.", "At a charge of +1, it has 1 Te at 1.68 Å. At a charge of −1, it has 2 Mg at 1.90 to 1.93 Å, and 2 Mg atoms have moved 0.7 Å towards it."]}, "run_times": {"this_property": ["Our DFT code, r²SCAN single point, 2 runs (8 atoms): 9 s (36 k-points) and 25 s (128 k-points) on 4 vCPUs.", "Our DFT code, r²SCAN single point with band energies (8 atoms, 36 k-points, bands at 100 k-points): 13 s on 16 vCPUs (AMD EPYC).", "Our DFT code, r²SCAN single point with band energies, 4 runs (8 atoms): from 8 s (36 k-points, bands at 10 k-points) to 24 s (80 k-points, bands at 4 k-points) on 4 vCPUs (AMD EPYC), summing to 51 s.", "Our DFT code, HSE06 single point with band energies (8 atoms, 36 k-points, bands at 1 k-point): 64 s on 16 vCPUs (AMD EPYC).", "Our DFT code, r²SCAN DFPT Γ-point phonons, permittivity and Born charges with their ground state (8 atoms, 72 k-points, further k-points of its own for the field's response): 1.8 min on 16 vCPUs (AMD EPYC).", "pydefect, finite-size charge corrections, 20 runs: 2 to 3 s each on 4 vCPUs (AMD EPYC), summing to 45 s.", "Its runs, timed or not, include those on the perfect crystal, and the semilocal search for the defect's structures."]}}